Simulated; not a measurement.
{"formula": "Tl6Si2O7", "space_group": "P-3", "property": "dielectric response", "method": {"name": "r²SCAN perturbation theory, at 0 K", "program": "dft", "known_error": "In our tests against measurements, in r²SCAN, electronic permittivities of main-group and closed-shell compounds were typically 4% too high (65 crystals), and static ones under 20 were 4% off (85, mostly measured at room temperature)."}, "notes": ["The indices and the reflectance, at normal incidence, hold well below the gap and above the vibrations, and the polarisability is by Clausius and Mossotti's relation. A single permittivity is a mean over directions, and the single index and the reflectance follow from the mean electronic permittivity. The principal indices are listed lowest first, and the birefringence is their spread.", "Tensors have x along a and y in the plane of a and b, and a Born tensor is that of the atom at its site's listed position, with a row for each direction of the field. An element's sites are numbered in the structure's order.", "The listed frequencies are harmonic, at Γ and transverse, with each degenerate set given once. Stability away from Γ wasn't calculated.", "The values leave out spin–orbit coupling.", "The remaining notes are on the crystal's structure and ground state.", "The gap in r²SCAN is typically 20 to 30% too narrow, by our tests."], "caution": "Some of these results are doubtful; see the notes after them.", "structure": {"cell": {"a": 9.735, "c": 7.924}, "sites": [["Tl", "6g", 0.0366, 0.3525, 0.1317], ["Tl", "6g", 0.0527, 0.3597, 0.6204], ["Si", "2d", "1/3", "2/3", 0.3333], ["Si", "2d", "1/3", "2/3", 0.9156], ["O", "2d", "1/3", "2/3", 0.1243], ["O", "6g", 0.1489, 0.5549, 0.3887], ["O", "6g", 0.1496, 0.5522, 0.8593]], "relaxed_in": "r²SCAN", "starting_structure": "a calculated one from the Materials Project"}, "values": {"static_permittivity": 11.9, "electronic_permittivity": 4.42, "ionic_permittivity": 7.44, "refractive_index": 2.1, "principal_refractive_indices": [2.099, 2.099, 2.107], "birefringence": 0.008, "reflectance_below_the_gap": 0.126, "electronic_polarisability_Å3_per_formula_unit": 41.3, "static_permittivity_tensor": [[9.43, 0, 0], [0, 9.43, 0], [0, 0, 16.7]], "electronic_permittivity_tensor": [[4.41, 0, 0], [0, 4.41, 0], [0, 0, 4.44]], "born_charges_e": [{"site": "Tl1", "mean": 1.65, "tensor": [[1.69, -0.12, -0.02], [-0.12, 1.62, 0], [0.02, -0.01, 1.63]]}, {"site": "Tl2", "mean": 1.59, "tensor": [[1.38, -0.37, 0], [-0.33, 1.62, 0.02], [-0.03, 0.01, 1.76]]}, {"site": "Si1", "mean": 3.47, "tensor": [[3.83, 0.18, 0], [-0.18, 3.83, 0], [0, 0, 2.76]]}, {"site": "Si2", "mean": 3.49, "tensor": [[3.79, 0.3, 0], [-0.3, 3.79, 0], [0, 0, 2.89]]}, {"site": "O1", "mean": -2.4, "tensor": [[-1.8, -0.15, 0], [0.15, -1.8, 0], [0, 0, -3.6]]}, {"site": "O2", "mean": -2.38, "tensor": [[-2.73, -0.31, 0.21], [-0.27, -2.37, 0.25], [0.22, 0.32, -2.02]]}, {"site": "O3", "mean": -2.38, "tensor": [[-2.78, -0.3, -0.23], [-0.16, -2.29, -0.28], [-0.23, -0.35, -2.06]]}], "infrared_active_frequencies_cm-1": [17, 33, 39, 41, 46, 55, 59, 72, 78, 80, 89, 108, 152, 193, 207, 234, 295, 310, 381, 441, 451, 489, 604, 805, 870, 895, 900, 1028], "permittivity_that_each_adds": [0.01, 0.19, 0.02, 0.07, 0.13, 0.18, 0.14, 1.44, 0.03, 0.04, 0.77, 2.02, 0.03, 1.35, 0.04, 0.01, 0.0, 0.0, 0.04, 0.23, 0.0, 0.28, 0.0, 0.06, 0.0, 0.31, 0.0, 0.04], "other_optical_frequencies_cm-1": [30, 37, 38, 42, 44, 45, 49, 57, 73, 75, 82, 99, 101, 116, 148, 175, 192, 217, 296, 310, 365, 439, 451, 478, 605, 805, 873, 900, 930, 1028], "highest_polar_longitudinal_frequency_cm-1": 1043}, "ground_state": {"method": "r²SCAN", "program": "dft", "energy_above_hull_meV_per_atom": 0, "magnetic_order": "none"}, "notes_on_the_results": {"notes": ["Of the 7.44 that the ions add to the mean permittivity, 2.02 comes from the vibration at 108 cm⁻¹ (kinetic energy 43% O, 40% Tl and 18% Si), 1.44 from that at 72 cm⁻¹ (74% Tl and 17% O) and 1.35 from that at 193 cm⁻¹ (66% O, 23% Si and 11% Tl). The lowest vibration that adds 0.1 or more is at 33 cm⁻¹ (92% Tl), and adds 0.19. The polar vibrations' mean frequency, weighted by what each adds and taken over inverse squares, is 87 cm⁻¹.", "The lowest optical vibration's kinetic energy is 93% Tl, and the highest one's 88% O and 12% Si.", "The lowest frequency is too near zero to tell whether the crystal would distort, since for such a vibration a real one under 20 cm⁻¹ can't be told from an imaginary one.", "The structure's symmetry forbids piezoelectricity."]}, "run_times": {"this_property": ["r²SCAN DFPT Γ-point phonons, permittivity and Born charges with their ground state (30 atoms, 36 k-points, further k-points of its own for the field's response): 5.2 min on 16 vCPUs (Intel Xeon)."]}}